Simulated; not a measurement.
{"formula": "TiN", "space_group": "Fm-3m", "property": "the elastic constants, and the bulk, shear and Young's moduli", "method": {"name": "small strains, starting from the crystal as relaxed in PBE", "program": "our DFT code", "run_in": "PBE", "as_run": ["Our DFT code strained the relaxed crystal, in PBE."], "in_general": "The cell is strained slightly along each independent direction, its atoms are relaxed, and the elastic constants are read from the stresses, in the ground state's own method and magnetic order. The moduli are Hill's means for a dense polycrystal at 0 K. They say how a perfect crystal gives at first, and nothing of when it yields or breaks. Our DFT code, VASP or ABINIT gives the forces and stresses, and our own scripts fit the constants to them. Outside our DFT code they also relax the atoms, and they correct VASP's stress for its cutoff."}, "notes": ["Our DFT code strained the relaxed crystal, in PBE."], "structure": {"cell": {"a": 4.247}, "sites": [["Ti", "4a", 0, 0, 0], ["N", "4b", 0.5, 0.5, 0.5]], "relaxed_in": "PBE", "starting_structure": "a measured one from the Crystallography Open Database"}, "values": {"bulk_modulus_in_GPa": 279, "shear_modulus_in_GPa": 187, "Young's_modulus_in_GPa": 459}, "notes_on_the_results": {"notes": ["Elastic constants in GPa (atoms relaxed under strains of about 2%): C₁₁ = 583, C₁₂ = 127, C₄₄ = 164.", "A polycrystal, by Hill's mean: bulk modulus 279 GPa, shear modulus 187 GPa, Young's modulus 459 GPa, Poisson's ratio 0.23."]}, "run_times": {"this_calculation": ["Our DFT code, PBE relaxation in a fixed cell for the elastic constants, 2 runs (2 atoms, 27×27×27 k-mesh, 1 step): 4 s each on 16 vCPUs (Intel Xeon)."]}}